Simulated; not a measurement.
{"material": "amorphous Ge₅₀Ta₅₀ oxide", "family": "optical oxide films and glasses", "design": {"base": "Ta", "second": "Ge", "second_percent": 50, "third": null, "third_percent": 0, "fourth": null, "fourth_percent": 0}, "nominal_atomic_percent": {"Ge": 15.38, "O": 69.23, "Ta": 15.38}, "method": "One cell of this glass, which learned potentials quenched from the melt and DFT then relaxed. One cell's values scatter about the glass's. Springs kept the hot anions from pairing. So fast a quench leaves more disorder than a real glass has, and the composition may really crystallise or unmix. VASP then calculated the cells in r²SCAN+rVV10 at one k-point, without spin. A cell counts as relaxed if no force is over 0.15 eV/Å. A learned potential proposes how the ions follow a strain or a field, and directions in which it slides are pinned. That can leave one cell's modulus a fifth too high. The moduli are Voigt's averages, an upper bound. Neighbours are counted within 1.32 times the cation's usual distance to its three nearest anions, and their means are over the cations. The mean bond length averages each kind of bond's median. The formation energy is from the elements' crystals and molecules, whose runs had their own cutoff and k-meshes, with no correction. The electrons' responses are plain r²SCAN's. The spectrum is of independent electrons on a finer mesh, with the empty bands raised by HSE06's shift. Tauc's line is fitted where α is 30,000 to 200,000 per cm, and no gap is given where it ends well below the cells' lowest transitions. The index is at 633 nm, from ε∞ in a finite field, with that spectrum's dispersion.", "check_against_measurements": {"summary": "Against measurements on dense films and bulk glasses of oxides and oxynitrides, this method's mean error, and its root-mean-square error in a change, were: density 1% low and 5% (45 cases); Young's modulus 18% low and 21% (29 cases); index 1% high and 3% (34 cases); dielectric constant κ 3% low and 37% (76 cases); Tauc gap 13% low and 23% (31 cases, and 1 with no value). Over amorphous materials of all sorts, they were 1% high and 2% for 50 bond lengths, and 1% high and 13% for 53 coordination numbers. No formation energy or thermal conductivity was compared.", "properties": {"density": {"bar": "met", "least_change_taken_as_resolved": "12%"}, "Young's modulus": {"bar": "missed, with an error in a change of 21% (23% among films), against a bar of 11% and 64% for predicting no change", "least_change_taken_as_resolved": "26%"}, "refractive index": {"bar": "missed, with an error in a change of 4.1% among films, against a bar of 3.5% and 19% for predicting no change", "least_change_taken_as_resolved": "7%"}, "dielectric constant κ": {"bar": "missed, with an error in a change of 37% (45% among films), against a bar of 15% and 90% for predicting no change", "least_change_taken_as_resolved": "57%"}, "Tauc gap": {"bar": "missed, with an error in a change of 23%, against a bar of 9% and 39% for predicting no change", "least_change_taken_as_resolved": "26%"}, "mean bond length": {"bar": "missed, with an error in a change of 2.7% among films, against a bar of 2% and 22% for predicting no change", "least_change_taken_as_resolved": "4%"}, "mean coordination number": {"bar": "missed, with an error in a change of 13% (15% among films), against a bar of 10% and 69% for predicting no change", "least_change_taken_as_resolved": "17%"}}}, "atoms_in_the_cell": {"Ge": 16, "O": 72, "Ta": 16}, "density_g_per_cm3": 5.98, "youngs_modulus_gpa": 84.266, "mean_coordination": 4.938, "mean_bond_length_angstrom": 1.879, "formation_energy_ev_per_atom": -2.397, "bulk_modulus_gpa": 58.176, "shear_modulus_gpa": 33.477, "failures": [], "structure_from_the_learned_potential": {"cubic_cell_side_angstrom": 11.387, "positions_angstrom": {"Ge": [[11.154, 5.05, 3.943], [3.673, 10.24, 1.238], [7.575, 0.625, 11.156], [4.777, 5.461, 8.414], [6.87, 7.345, 1.0], [3.428, 2.735, 7.191], [4.541, 1.492, 11.073], [10.276, 11.308, 10.379], [1.768, 8.351, 2.713], [10.657, 8.816, 0.993], [0.464, 7.114, 8.59], [6.641, 0.46, 4.418], [7.533, 2.498, 6.72], [10.635, 9.09, 6.564], [9.921, 3.075, 1.839], [6.798, 3.154, 2.774]], "O": [[9.12, 1.228, 10.626], [8.788, 6.275, 9.597], [2.372, 3.089, 5.823], [5.856, 3.998, 1.6], [0.977, 9.301, 6.591], [3.449, 5.423, 9.776], [5.509, 7.873, 1.873], [10.285, 3.434, 9.205], [6.914, 0.931, 6.107], [8.088, 11.232, 1.273], [4.482, 0.834, 9.495], [6.007, 8.356, 5.618], [5.141, 6.626, 4.003], [2.856, 6.261, 5.357], [10.42, 8.051, 8.063], [5.614, 6.221, 6.982], [10.788, 10.561, 0.551], [2.209, 9.953, 2.143], [6.288, 1.871, 0.039], [7.368, 8.818, 3.523], [9.941, 10.721, 6.766], [3.528, 0.541, 0.69], [10.476, 1.41, 1.723], [7.348, 1.887, 8.349], [6.191, 6.025, 11.377], [1.067, 8.221, 4.275], [4.202, 3.233, 11.049], [3.588, 8.834, 4.488], [10.011, 7.898, 11.11], [5.65, 10.246, 7.616], [5.844, 4.367, 9.252], [8.113, 4.045, 10.865], [3.078, 4.462, 1.82], [9.127, 2.334, 5.987], [8.342, 0.235, 3.912], [1.712, 8.072, 9.425], [7.371, 8.42, 11.068], [5.617, 10.537, 4.608], [10.514, 3.534, 3.402], [0.649, 7.912, 1.443], [2.971, 7.081, 2.601], [8.232, 2.65, 1.895], [7.311, 4.279, 3.962], [3.684, 4.503, 7.359], [9.426, 10.014, 9.579], [0.209, 1.658, 7.051], [0.185, 0.803, 9.648], [2.338, 6.384, 0.197], [4.66, 4.324, 4.431], [11.17, 4.932, 5.697], [9.86, 9.347, 2.535], [4.742, 7.254, 9.091], [8.232, 6.879, 1.972], [10.343, 6.427, 3.363], [6.002, 1.736, 3.406], [4.996, 10.219, 2.297], [1.38, 6.696, 7.155], [1.348, 3.412, 10.65], [0.011, 5.895, 9.718], [6.737, 3.985, 6.477], [2.477, 2.121, 8.528], [1.016, 4.164, 7.86], [1.562, 4.851, 3.934], [10.845, 0.386, 4.173], [6.807, 11.157, 9.865], [4.788, 1.719, 7.085], [10.423, 4.295, 0.687], [3.673, 9.043, 11.265], [7.37, 8.273, 8.254], [7.78, 6.495, 4.911], [9.729, 8.426, 5.269], [3.674, 8.502, 7.121]], "Ta": [[10.368, 0.929, 5.879], [3.435, 5.473, 3.481], [9.566, 11.313, 2.515], [5.421, 8.798, 3.66], [8.781, 7.584, 3.787], [0.658, 2.505, 8.832], [8.618, 8.222, 9.678], [5.618, 8.322, 7.347], [1.615, 4.837, 6.208], [2.683, 4.47, 11.341], [5.9, 0.559, 8.258], [6.209, 5.348, 5.13], [9.864, 4.848, 10.302], [3.21, 7.481, 10.343], [2.383, 8.159, 5.79], [6.317, 4.192, 11.102]]}}, "structure_relaxed_by_dft": {"cubic_cell_side_angstrom": 11.309, "positions_angstrom": {"Ge": [[11.062, 5.008, 3.908], [3.587, 10.231, 1.254], [7.516, 0.615, 11.183], [4.731, 5.43, 8.357], [6.775, 7.31, 0.97], [3.417, 2.684, 7.103], [4.483, 1.501, 11.002], [10.208, 11.229, 10.336], [1.758, 8.279, 2.707], [10.575, 8.679, 0.982], [0.466, 7.071, 8.544], [6.674, 0.462, 4.428], [7.53, 2.535, 6.72], [10.521, 9.051, 6.538], [9.876, 3.028, 1.812], [6.766, 3.138, 2.776]], "O": [[9.055, 1.224, 10.615], [8.706, 6.199, 9.476], [2.366, 3.054, 5.729], [5.805, 4.021, 1.639], [0.942, 9.257, 6.566], [3.391, 5.422, 9.681], [5.415, 7.891, 1.817], [10.174, 3.382, 9.11], [6.954, 0.932, 6.124], [8.025, 11.137, 1.373], [4.462, 0.843, 9.423], [5.942, 8.28, 5.545], [5.139, 6.556, 3.912], [2.877, 6.219, 5.316], [10.324, 7.982, 8.018], [5.54, 6.194, 6.916], [10.694, 10.444, 0.587], [2.126, 9.915, 2.158], [6.219, 1.866, 0.109], [7.319, 8.779, 3.462], [9.792, 10.665, 6.708], [3.415, 0.599, 0.69], [10.46, 1.369, 1.676], [7.347, 1.921, 8.358], [6.055, 6.003, 11.288], [1.028, 8.119, 4.26], [4.172, 3.246, 10.946], [3.535, 8.779, 4.427], [9.933, 7.75, 11.023], [5.665, 10.189, 7.561], [5.818, 4.344, 9.182], [8.054, 4.017, 10.832], [3.027, 4.409, 1.792], [9.098, 2.418, 5.94], [8.414, 0.281, 4.002], [1.686, 8.061, 9.367], [7.298, 8.373, 10.959], [5.623, 10.475, 4.606], [10.466, 3.458, 3.393], [0.671, 7.817, 1.412], [2.967, 7.023, 2.56], [8.186, 2.605, 1.88], [7.322, 4.213, 3.993], [3.648, 4.455, 7.301], [9.372, 9.932, 9.524], [0.15, 1.599, 6.965], [0.203, 0.756, 9.588], [2.315, 6.357, 0.191], [4.661, 4.263, 4.41], [11.072, 4.936, 5.662], [9.806, 9.204, 2.538], [4.73, 7.24, 9.024], [8.129, 6.802, 1.937], [10.261, 6.364, 3.26], [5.994, 1.709, 3.408], [4.931, 10.239, 2.299], [1.383, 6.652, 7.103], [1.309, 3.359, 10.531], [0.042, 5.819, 9.648], [6.699, 4.007, 6.508], [2.445, 2.05, 8.416], [0.996, 4.116, 7.786], [1.551, 4.832, 3.909], [10.868, 0.299, 4.098], [6.772, 11.077, 9.859], [4.813, 1.712, 7.021], [10.389, 4.265, 0.686], [3.618, 9.054, 11.2], [7.356, 8.204, 8.131], [7.75, 6.458, 4.889], [9.657, 8.367, 5.226], [3.636, 8.507, 7.076]], "Ta": [[10.236, 0.913, 5.757], [3.445, 5.417, 3.439], [9.605, 11.2, 2.522], [5.366, 8.775, 3.618], [8.725, 7.542, 3.731], [0.63, 2.461, 8.731], [8.558, 8.147, 9.58], [5.582, 8.282, 7.288], [1.616, 4.801, 6.138], [2.623, 4.446, 11.242], [5.927, 0.571, 8.229], [6.187, 5.321, 5.113], [9.791, 4.799, 10.219], [3.198, 7.471, 10.277], [2.344, 8.107, 5.768], [6.249, 4.163, 11.04]]}}, "run_times": ["melt and quench on the learned potential PET-MAD-S 1.6 (with VASP's single points, to correct its pressure), 6 runs (104 atoms): 7,595 to 14,475 s each on 4 vCPUs (AMD EPYC, Intel Xeon).", "r²SCAN+rVV10 relaxation in VASP, 6 runs (104 atoms): 1,146 to 3,956 s each on 16 vCPUs (AMD EPYC, Intel Xeon).", "r²SCAN response to a field in VASP, 4 runs (104 atoms): 1,537 to 3,953 s each on 16 vCPUs (AMD EPYC, Intel Xeon).", "r²SCAN response to a field in VASP (again, by damped steps, as the Born charges had missed their sum rule) (104 atoms): 3,497 s on 16 vCPUs (AMD EPYC).", "r²SCAN+rVV10 force constants in VASP, 4 runs (104 atoms): 875 to 1,593 s each on 16 vCPUs (AMD EPYC).", "r²SCAN+rVV10 elastic constants in VASP, 5 runs (104 atoms): 1,639 to 2,736 s each on 16 vCPUs (AMD EPYC).", "HSE06 levels in VASP, 4 runs (104 atoms): 273 to 478 s each on 16 vCPUs (AMD EPYC, Intel Xeon).", "r²SCAN optical spectrum in VASP, 4 runs (104 atoms): 564 to 1,170 s each on 16 vCPUs (AMD EPYC, Intel Xeon).", "r²SCAN+rVV10 elastic constants in VASP, with no result: 1,988 s on 16 vCPUs (AMD EPYC)."]}